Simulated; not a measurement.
{"formula": "KSr2Cr2F11", "space_group": "I4/mmm", "property": "magnetocrystalline anisotropy and orbital moments", "method": {"name": "r²SCAN with spin–orbit coupling, in the projected form, by second variation", "program": "dft", "known_error": "On insulators with first-row d³ or high-spin d⁵ ions in our tests, it missed the measured anisotropy by up to 0.35 meV per magnetic atom. On eight of those in the DFT code, second variation missed by up to 0.13 meV, which was half of that crystal's measured value, and gave the wrong sign for one with a tiny anisotropy. r²SCAN has no unique form for spins that can tilt. On 60 random magnets with small cells, in the DFT code but with older PAW data and coarser k-meshes, the spin–orbit part in its multicollinear form, which we trust less, differed from the projected form's by a median of 21%, and had the other sign for 6. In the projected form, second variation came within 10% of self-consistent runs for 56 of the 58 of those that had both."}, "notes": ["These values belong to the calculated collinear order, which may well not be the real one, and another order would have others.", "Spin–orbit coupling is added to the collinear state by second variation. In r²SCAN the spin moments within atomic spheres are Cr ±2.35 μB. This calculation leaves out the U, so its moments and gap differ from the ground state's. Without spin–orbit coupling, and on a rough k-mesh, the gap is about 3.8 eV.", "The anisotropy is for 0 K, and includes the dipolar energy. We haven't tested the orbital moments against measurements.", "The remaining notes are on the crystal's structure and ground state.", "In our tests on five chlorides and bromides, the gap in r²SCAN with a U was up to 1.5 eV too narrow. We have tested no fluoride, whose gap may be several eV too narrow.", "r²SCAN+U can choose the wrong magnetic order, or give one to a crystal that really has none."], "caution": "Some of these results are doubtful; see the notes after them.", "structure": {"cell": {"a": 5.675, "c": 14.97}, "sites": [["K", "2a", 0, 0, 0], ["Sr", "4d", 0, 0.5, 0.25], ["Cr", "4e", 0, 0, 0.3737], ["F", "2b", 0, 0, 0.5], ["F", "4e", 0, 0, 0.2482], ["F", "16m", 0.2365, 0.2365, 0.364]], "relaxed_in": "r²SCAN+U (U = 1 eV on Cr)", "starting_structure": "a calculated one, made by putting other elements into a structure from the Materials Project or the Crystallography Open Database and relaxing it with the learned potential PET-OMat"}, "values": {"anisotropy_constant_MJ_per_m3": -0.031, "anisotropy_energy_meV_per_magnetic_atom": -0.023, "easy_plane_at_right_angles_to": "c", "direction_is_clear_of_the_known_error": false, "orbital_moments_μB": {"spins along c": {"Cr": -0.023}, "spins along a": {"Cr": -0.023}}}, "ground_state": {"method": "r²SCAN+U", "program": "dft", "energy_above_hull_meV_per_atom": 24, "magnetic_order": "antiferromagnetic"}, "notes_on_the_results": {"notes": ["In the calculated order, spins are opposed in all of the Cr–Cr pairs at 3.78 Å and in all at 5.46 Å. The real crystal's pattern can be another.", "The spins come out lying in the plane at right angles to c. Along c they cost 0.0234 meV per magnetic atom more, so K = −0.0311 MJ/m³. K is less than semilocal functionals usually miss by in an insulator, so which direction is easier isn't settled.", "In meV per magnetic atom, the energy along a less that along c is made of −0.0029 from spin–orbit coupling in second variation and −0.0205 from the dipolar fields between the atoms (without a sample's shape). Half the change in each element's spin–orbit energy is K +0.0000, Sr −0.0003, Cr −0.0032, F +0.0004. That splits what two elements cause together equally between them, and would add up to the first part if second order were exact.", "Orbital moments are means over a site's atoms, projected on orthogonalised (Löwdin) atomic orbitals, in second variation, and positive where parallel to the atom's spin.", "The dipolar part is summed over the spin density of the run without spin–orbit coupling. It leaves out each atom's field on itself, taking an atom to be all the points that lie nearest to it. With touching spheres as the atoms, it would be −0.0215 meV per magnetic atom, in place of −0.0205.", "In its projected form, r²SCAN sees the spin density only along the direction that is being tested, so a tilt of the spins away from that direction has no exchange field.", "The finest k-mesh has 600 points, with a smearing of 0.05 eV. The directions are compared by their free energies at that smearing. The PAW data and the cutoff, of 627 eV, are the defaults of the DFT code."]}, "run_times": {"this_property": ["r²SCAN single point (16 atoms, 75 k-points, spin-polarised): 54 s on 4 vCPUs (Intel Xeon).", "NumPy and SciPy, dipolar sum over the spin density: 31 s on 4 vCPUs (Intel Xeon).", "r²SCAN single point with force-theorem magnetic anisotropy, continued from the converged state (16 atoms, 75 k-points, 600-point k-mesh for the non-self-consistent bands, spin-polarised): 12 min on 4 vCPUs (Intel Xeon).", "Together these used 55 vCPU-minutes."]}}